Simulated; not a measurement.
{"formula": "Ca3Co2Cu2P4", "space_group": "P-3m1", "property": "magnetic ground state among collinear orders", "method": {"name": "r²SCAN", "program": "dft", "known_error": "On metals of V to Ni other than oxides and halides in our tests, it told rightly whether a magnet has a net moment or is an antiferromagnet in 82 of 96, made strong magnets' net moments 14% too large on average, and gave moments to 13 of 22 that have no magnetic order. Its competing phases and elements may have used any of our builds. Put on one zero, their energies agreed within 0.13 meV per atom in nine of ten, but about one magnetic run in fifty ended in another state."}, "notes": ["The moments are spins alone, and a site's is that within a sphere whose radius is about 0.4 of its atom's shortest bond.", "r²SCAN puts the magnetic metals Cr, Fe and Co too low in energy beside many of their compounds, so one that has been made can seem unstable, most of all where that element is among its competing phases.", "Plain r²SCAN's moments in the antiferromagnetic metals that we tested were about right where the measured ones are large, but 1 to 2 μB too high where those are about 2 μB or less. Plain r²SCAN also gives moments, small or large, to many metals that have no magnetic order."], "caution": "Some of these results are doubtful; see the notes after them.", "values": {"magnetic_order": "antiferromagnetic", "kind_of_order_is_decided_in_this_method": true, "net_moment_μB_per_formula_unit": 0.0, "site_moments_μB": {"Co": [0.98, -0.98]}, "list_of_orders": [{"order": "the ground state's order (spins opposed in 1/3 of the Co–Co pairs at 2.78 Å and 2/3 at 13.17 Å)", "energy_meV_per_magnetic_atom": -15.0}, {"order": "spins opposed in 1/3 of the Co–Co pairs at 2.78 Å and 1/3 at 13.17 Å (0.7 μB on Co)", "energy_meV_per_magnetic_atom": -10.0}, {"order": "spins opposed in 2/3 of the Co–Co pairs at 2.78 Å and 1/3 at 13.17 Å", "energy_meV_per_magnetic_atom": -8.0}, {"order": "spins opposed in 2/3 of the Co–Co pairs at 2.78 Å and 2/3 at 13.17 Å (0.8 μB on Co)", "energy_meV_per_magnetic_atom": -4.7}, {"order": "no moments", "energy_meV_per_magnetic_atom": 0}]}, "structure": {"cell": {"a": 3.876, "c": 14.634}, "sites": [["Ca", "1a", 0, 0, 0], ["Ca", "2c", 0, 0, 0.2815], ["Co", "2d", "1/3", "2/3", 0.4436], ["Cu", "2d", "1/3", "2/3", 0.8586], ["P", "2d", "1/3", "2/3", 0.1384], ["P", "2d", "1/3", "2/3", 0.5915]], "relaxed_in": "r²SCAN", "starting_structure": "a calculated one from the Open Quantum Materials Database"}, "ground_state": {"method": "r²SCAN", "program": "dft", "energy_above_hull_meV_per_atom": 78}, "notes_on_the_results": {"notes": ["By their coarse meshes of k-points, the list's energies can be several meV off.", "Spins are opposed in 1/3 of the Co–Co pairs at 2.78 Å and in 2/3 at 3.88 Å. The spins form (101) layers 1.5 to 1.8 Å apart, two up and two down.", "This is the lowest state found from ten collinear starts. The list's distances and energies, per Co, are from rougher runs with fewer k-points, on the structure relaxed from parallel spins. With the two compared states relaxed and with the full k-points, this state lies 21 meV per Co below the state without moments.", "In its magnetic order, a distortion strains the crystal by up to 0.2% and shifts atoms by up to 0.04 Å, which is averaged out in the structure that is given."]}}